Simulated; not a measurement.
{"step": "NbI2* → NbI* + I*", "face": "NbSi₂(10-12)", "about": "Part of a network of reactions for the thermal atomic layer deposition of NbSi2 on itself. The slab was cut from the crystal at rev-vdW-DF2's lattice (a = 4.810, c = 6.607 Å), and is 7.6 Å thick, with its lowest 52% of atoms held and Si outermost. In rev-vdW-DF2 it had the lowest surface energy, by only 1 to 3%, of 24 endings of 6 low-index faces that aren't polar, each in its smallest cell, at chemical potentials midway between those of the film's equilibria with its two neighbouring solids. In rev-vdW-DF2's tests of this slab with Cl, CO and an adatom, a finer k-mesh than the energies' moved an energy of adsorption by up to 0.006 eV (0.5%), a wider cell (where the site was the same) by 0.01 eV (1.0%), and more held layers by 0.03 eV (2.5%), where the percentages are of those energies' mean size.", "method": "Plane-wave PAW DFT in our DFT code. rev-vdW-DF2 made the structures and vibrations, from starts that learned potentials proposed, and r²SCAN+rVV10, optB88-vdW and RPBE are single points on those structures. optB88-vdW is close kin to rev-vdW-DF2, so their agreement shows little, and RPBE has no dispersion, so it binds large fragments too weakly. A star marks what is adsorbed. Each fragment is alone in its cell on a clean face, where a film that grows is crowded and rough. Energies are electronic, with no zero-point energy unless they say so. The slab is Nb27Si60, with its lowest 45 atoms held, in a cell of 1.53 nm² by 25 Å, with a dipole correction. Its k-mesh is 2×2 shifted for structures and 3×3 shifted for energies, which are extrapolated from a Gaussian smearing of 0.2 eV. Each energy had a search for lower electronic states. rev-vdW-DF2's also tested for a magnet, and the other methods have spin only where it found one. Wavenumbers are with the slab held still, so by the reduced mass the stretch of a bond to one of its atoms is too low, by up to about half where that atom is much the lighter. Reactants and products are each at their lowest found, and apart, from runs that aren't among those timed here. Atoms count as bonded within 1.22 times the sum of their covalent radii plus 0.1 Å, and hollows of different stacking aren't told apart.", "search": "The learned potential PET-MAD began 18 scans and 40 guesses with the bonds half made, and refined the lowest, which it also tried at 24 other places. Another learned potential climbed from 32 copies of the lowest tops. DFT tried 3 of the lowest paths, and a lower one may exist. Moves between sites and conformers are taken to be faster than the step. One calculator jumped between all these structures, which is the likely cause of any warning on its trajectory's energy.", "known_errors": ["Against 15 barriers of small molecules on Ru, Rh, Ir and NiAl, derived from measurements (three are those of functionals that match molecular beams, one of them RPBE), the mean absolute error was 0.41 eV (46% of the mean size) in rev-vdW-DF2, 0.50 (55%) in r²SCAN+rVV10, 0.35 (39%) in optB88-vdW and 0.16 (18%) in RPBE. On average rev-vdW-DF2 put the 7 from the gas 0.56 eV (77%) too low, the 5 splittings on the surface 0.29 eV (31%) too low and the 3 recombinations 0.28 eV (22%) too high. In rev-vdW-DF2, 29 differences between them of over 0.2 eV (0.87 on average) were 58% off, and 86% had the right sign. So rev-vdW-DF2 missed our pass mark (0.2 eV and 25%, with differences under 50% off and 85% right in sign). RPBE met it. Trends between faces are barely tested. No measured case had a halogen, a precursor or a large ligand, or was on Mo or a silicide.", "In all 26 whole reactions that were checked against tabulated enthalpies (of metal halides, carbonyls and RuO₄), all four methods put the way from the gaseous precursor to the film too far uphill, by a mean 1.6 to 1.9 eV a molecule (47% to 57% of the mean size). Their spread doesn't show this error, and how it's shared among the steps is unknown.", "A random 162 steps were searched again on PET-MAD alone, about three times as hard and from another seed. In rev-vdW-DF2 its top was over 0.1 eV lower (about 14% of a typical barrier) in 24, and that much higher in 11. Only 10 of the lower ones were converged saddles that lead to the products, and those were at most 0.5 eV lower.", "As a test of the program alone, VASP made r²SCAN+rVV10 single points on the same structures for 1099 steps of smaller fragments without spin. Its barriers differed from our DFT code's by a mean 0.004 eV (0.6% of their mean size), and by at most 0.03."], "outcome": "The top is a saddle that was converged on DFT's forces, with a negative curvature along its mode. DFT relaxations from its two sides gave the structures before and after it. Those could stop at 0.05 eV/Å, so either may be a shelf and no true minimum.", "top_above_the_reactants_eV": {"rev-vdW-DF2": 0.41, "r²SCAN+rVV10": 0.34, "optB88-vdW": 0.37, "RPBE": -0.06, "range": "0.47 eV, 159% of their mean size (0.07 eV without RPBE)"}, "reaction_energy_eV": {"rev-vdW-DF2": 0.16, "r²SCAN+rVV10": 0.03, "optB88-vdW": 0.14, "RPBE": -0.37, "range": "0.53 eV, 303% of their mean size (0.13 eV without RPBE)", "signs": "differ, but only by RPBE's"}, "rates": {"about": "By transition-state theory, at kT/h over the highest in free energy of the top and the two sides, with no tunnelling, diffusion or count of equivalent paths. Where two fragments meet, a constant is per site, and is to be multiplied by both coverages. The adsorbate's atoms vibrate harmonically on a rigid slab, with imaginary modes and those under 50 cm⁻¹ raised to that, which understates the entropy of what is loosely bound.", "°C": [200, 300, 400], "forward": {"rev-vdW-DF2_zero_point_change_to_the_top_eV": -0.01, "rev-vdW-DF2_prefactor_over_the_top_at_300_°C_per_s": "5.0e+12", "log10_rate_constant_per_s": {"rev-vdW-DF2": [8.4, 9.2, 9.7], "r²SCAN+rVV10": [9.2, 9.8, 10.2], "optB88-vdW": [8.8, 9.5, 10.0], "RPBE": [13.0, 13.1, 13.1], "range": [4.6, 3.9, 3.4], "range_without_RPBE": [0.8, 0.6, 0.5]}}, "backward": {"rev-vdW-DF2_zero_point_change_to_the_top_eV": -0.01, "rev-vdW-DF2_prefactor_over_the_top_at_300_°C_per_s": "2.5e+12", "log10_rate_constant_per_s": {"rev-vdW-DF2": [9.8, 10.3, 10.6], "r²SCAN+rVV10": [9.1, 9.7, 10.1], "optB88-vdW": [9.9, 10.4, 10.7], "RPBE": [8.7, 9.5, 10.0], "range": [1.2, 0.9, 0.7], "range_without_RPBE": [0.8, 0.7, 0.6]}}}, "in_rev-vdW-DF2": {"apart": {"NbI2*": "Nb to 3 Nb and 3 Si; I to 2 Nb; I to 1 Nb", "NbI*": "Nb to 2 Nb and 5 Si", "I*": "I to 1 Nb and 1 Si"}, "along_the_path": {"before": {"eV_against_the_top_on_the_structures_mesh": -0.15, "parting_Nb1–I2_Å": 2.91, "bonded": "Nb to 2 Nb and 5 Si; I to 1 Nb"}, "top": {"eV_against_the_top_on_the_structures_mesh": 0.0, "parting_Nb1–I2_Å": 3.42, "bonded": "Nb to 2 Nb and 5 Si; I to 1 Nb and 1 Si"}, "after": {"eV_against_the_top_on_the_structures_mesh": -0.2, "parting_Nb1–I2_Å": 4.14, "bonded": "Nb to 2 Nb and 5 Si; I to 1 Nb and 1 Si"}}, "at_the_top": {"bonds_to_the_slab_Å": {"Nb1–Si(s)": [2.58, 2.58, 2.7, 2.71, 2.72], "Nb1–Nb(s)": [3.12, 3.26], "I2–Nb(s)": [2.9], "I2–Si(s)": [3.06]}, "own_bonds_Å": {"Nb1–I2": 3.42, "Nb1–I3": 2.7}, "bader_charge_e": 0.13, "bader_charges_e": {"Nb1": 0.97, "I2": -0.39, "I3": -0.45}, "work_function_eV": {"clean": 4.98, "with_it": 5.13}, "d_band_centre_of_the_bonded_atoms_when_clean_eV": 0.64, "largest_move_of_a_slab_atom_Å": 0.41, "wavenumbers_cm-1": "57i 13 30 36 103 110 121 173 252", "structure_Å": "Nb1 0.00 0.00 0.95; I2 -3.05 -0.97 2.15; I3 1.05 -0.45 3.39; Si(s) -0.14 0.18 -1.62; Nb(s) 0.65 2.72 -0.73; Nb(s) -2.53 -0.77 -0.70; Si(s) 1.72 -1.37 -0.64; Si(s) 2.36 0.94 0.01; Si(s) -0.59 -2.43 -0.05; Si(s) -1.72 1.69 0.05; Si(s) -4.87 -2.03 -0.08"}}, "notes": ["In RPBE the top lies below the reactants or the products, so the barrier is only the rise to the higher of those."], "doubts": ["Some of these results are doubtful; see the notes after them."], "notes_on_the_results": {"doubts": ["NbI2* moves an atom of the slab by 1.57 Å, so it doesn't simply lie on the face as that was cut."]}, "run_times": ["a search for a fragment's poses with the learned potential PET-MAD (90 atoms): 558 s on 16 vCPUs (AMD EPYC).", "a search for a step's saddles with the learned potential PET-MAD (90 atoms): 479 s on 16 vCPUs (AMD EPYC).", "rev-vdW-DF2 search for a saddle and its ends in our DFT code, with the learned potential PET-MAD choosing the steps (90 atoms): 1,041 s on 16 vCPUs (AMD EPYC).", "rev-vdW-DF2 relaxation of a slab in our DFT code (87 atoms): 33 s on 16 vCPUs (AMD EPYC).", "rev-vdW-DF2 single point on a slab in our DFT code, with a search for lower electronic states, 3 runs (87 to 90 atoms): 16 to 254 s each on 16 vCPUs (AMD EPYC).", "r²SCAN+rVV10 single point on a slab in our DFT code, with a search for lower electronic states, 2 runs (87 to 90 atoms): 89 to 106 s each on 16 vCPUs (AMD EPYC).", "optB88-vdW single point on a slab in our DFT code, with a search for lower electronic states, 2 runs (87 to 90 atoms): 48 to 119 s each on 16 vCPUs (AMD EPYC, Intel Xeon).", "RPBE single point on a slab in our DFT code, with a search for lower electronic states, 2 runs (87 to 90 atoms): 24 to 35 s each on 16 vCPUs (AMD EPYC).", "searches for saddles and their ends with a learned potential, and not DFT (90 atoms): 24 s on one shared H100.", "rev-vdW-DF2 force constants of an adsorbate by finite differences in our DFT code (90 atoms): 656 s on 16 vCPUs (AMD EPYC)."]}